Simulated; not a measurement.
{"material": "amorphous Hf₅₃Si₂₄Al₂₃ oxide", "family": "amorphous high-κ oxides", "design": {"base": "Hf", "second": "Al", "second_percent": 23, "third": "Si", "third_percent": 24, "fourth": null, "fourth_percent": 0, "nitrogen": 0}, "nominal_atomic_percent": {"Al": 7.97, "Hf": 18.37, "O": 65.34, "Si": 8.32}, "method": "One cell of this glass, which learned potentials quenched from the melt and DFT then relaxed. One cell's values scatter about the glass's. Springs kept the hot anions from pairing. So fast a quench leaves more disorder than a real glass has, and the composition may really crystallise or unmix. VASP then calculated the cells in r²SCAN+rVV10 at one k-point, without spin. A learned potential proposes how the ions follow a strain or a field, and directions in which it slides are pinned. That can leave one cell's modulus a fifth too high. The moduli are Voigt's averages, an upper bound. Neighbours are counted within 1.32 times the cation's usual distance to its three nearest anions, and their means are over the cations. The mean bond length averages each kind of bond's median. The formation energy is from the elements' crystals and molecules, with no correction. The electrons' responses are plain r²SCAN's. The spectrum is of independent electrons on a finer mesh, with the empty bands raised by HSE06's shift. Tauc's line is fitted where α is 30,000 to 200,000 per cm, and no gap is given where it ends well below the cells' lowest transitions. The index is at 633 nm, from ε∞ in a finite field, with that spectrum's dispersion.", "check_against_measurements": {"summary": "Against measurements on dense films and bulk glasses of oxides and oxynitrides, this method's mean error, and its root-mean-square error in a change, were: density 1% low and 5% (45 cases); Young's modulus 18% low and 21% (29 cases); index 1% high and 3% (34 cases); dielectric constant κ 3% low and 37% (76 cases); Tauc gap 13% low and 23% (31 cases, and 1 with no value). Over amorphous materials of all sorts, they were 1% high and 2% for 50 bond lengths, and 1% high and 13% for 53 coordination numbers. No formation energy or thermal conductivity was compared.", "properties": {"density": {"bar": "met", "least_change_taken_as_resolved": "12%"}, "Young's modulus": {"bar": "missed, with an error in a change of 21% (23% among films), against a bar of 11% and 64% for predicting no change", "least_change_taken_as_resolved": "26%"}, "refractive index": {"bar": "missed, with an error in a change of 4.1% among films, against a bar of 3.5% and 19% for predicting no change", "least_change_taken_as_resolved": "7%"}, "dielectric constant κ": {"bar": "missed, with an error in a change of 37% (45% among films), against a bar of 15% and 90% for predicting no change", "least_change_taken_as_resolved": "57%"}, "Tauc gap": {"bar": "missed, with an error in a change of 23%, against a bar of 9% and 39% for predicting no change", "least_change_taken_as_resolved": "26%"}, "mean bond length": {"bar": "missed, with an error in a change of 2.7% among films, against a bar of 2% and 22% for predicting no change", "least_change_taken_as_resolved": "4%"}, "mean coordination number": {"bar": "missed, with an error in a change of 13% (15% among films), against a bar of 10% and 69% for predicting no change", "least_change_taken_as_resolved": "17%"}}}, "atoms_in_the_cell": {"Al": 8, "Hf": 18, "O": 64, "Si": 8}, "density_g_per_cm3": 6.617, "youngs_modulus_gpa": 151.064, "mean_coordination": 5.559, "mean_bond_length_angstrom": 1.957, "formation_energy_ev_per_atom": -3.411, "static_dielectric_constant": 12.031, "refractive_index": 1.878, "tauc_gap_ev": 5.832, "bulk_modulus_gpa": 118.365, "shear_modulus_gpa": 58.675, "electronic_dielectric_constant": 3.447, "hse06_gap_between_levels_at_gamma_ev": 5.435, "failures": [], "structure_from_the_learned_potential": {"cubic_cell_side_angstrom": 10.565, "positions_angstrom": {"Al": [[10.164, 0.856, 8.892], [9.416, 8.999, 3.674], [8.159, 9.086, 7.88], [7.213, 1.174, 8.722], [9.339, 6.569, 8.154], [4.12, 4.966, 6.74], [6.986, 10.342, 3.061], [5.087, 7.438, 7.142]], "Hf": [[4.633, 2.612, 9.303], [1.438, 5.044, 4.305], [9.182, 0.747, 5.955], [2.347, 7.448, 8.761], [4.023, 0.007, 2.402], [6.18, 2.221, 5.913], [1.612, 2.773, 7.378], [9.059, 3.641, 7.735], [1.233, 9.475, 0.882], [5.181, 5.475, 4.025], [1.881, 1.765, 4.187], [3.015, 9.882, 5.863], [7.96, 6.802, 5.401], [0.468, 7.874, 6.032], [6.145, 9.7, 5.591], [1.265, 2.581, 0.62], [0.342, 6.101, 1.293], [8.79, 8.839, 0.347]], "O": [[10.187, 8.77, 2.015], [8.616, 7.907, 9.16], [7.159, 0.814, 4.658], [5.491, 5.843, 8.014], [2.072, 3.435, 2.683], [9.103, 7.886, 6.769], [5.995, 0.806, 1.9], [8.698, 5.198, 9.331], [2.422, 9.386, 9.791], [3.431, 2.74, 0.607], [8.754, 0.223, 2.79], [0.858, 4.509, 0.359], [10.223, 9.772, 5.077], [7.147, 9.378, 1.382], [8.184, 2.679, 6.15], [6.136, 1.456, 10.144], [7.91, 4.554, 1.282], [1.08, 7.499, 0.103], [10.199, 10.23, 10.335], [4.76, 4.304, 2.428], [7.639, 8.89, 4.25], [4.831, 0.654, 5.984], [6.174, 2.447, 7.91], [3.355, 5.229, 4.949], [10.333, 1.858, 7.136], [6.505, 6.445, 10.421], [10.152, 2.103, 1.505], [3.344, 6.536, 7.214], [4.762, 9.936, 0.279], [7.366, 0.211, 7.101], [8.307, 2.9, 3.186], [3.484, 3.596, 7.795], [8.565, 5.468, 6.836], [6.734, 8.323, 7.074], [10.406, 1.654, 4.132], [4.387, 8.627, 8.487], [10.043, 4.933, 2.938], [8.736, 2.005, 9.058], [2.814, 8.805, 2.089], [5.307, 3.958, 5.624], [0.501, 6.972, 8.081], [2.145, 1.167, 6.143], [1.099, 1.833, 9.323], [9.597, 10.194, 7.742], [3.729, 6.436, 9.948], [1.852, 8.932, 7.155], [8.949, 6.778, 0.858], [4.319, 7.066, 3.245], [7.463, 5.367, 3.801], [0.657, 5.948, 5.722], [1.795, 6.428, 2.717], [1.985, 0.698, 1.515], [9.637, 7.354, 4.314], [3.865, 0.762, 8.76], [5.93, 6.564, 5.55], [5.31, 9.744, 3.629], [2.135, 8.137, 4.631], [1.54, 3.376, 5.392], [2.667, 10.51, 3.992], [3.897, 1.928, 3.19], [4.505, 8.614, 5.902], [7.396, 10.112, 9.668], [5.32, 4.257, 10.05], [0.34, 4.185, 7.869]], "Si": [[7.919, 5.688, 0.128], [5.18, 5.801, 9.644], [3.677, 3.197, 2.175], [2.829, 7.637, 3.238], [8.454, 4.482, 2.825], [3.92, 9.867, 9.395], [9.377, 1.724, 2.85], [6.317, 0.024, 0.444]]}}, "structure_relaxed_by_dft": {"cubic_cell_side_angstrom": 10.549, "positions_angstrom": {"Al": [[10.157, 0.855, 8.884], [9.4, 8.985, 3.661], [8.15, 9.07, 7.88], [7.203, 1.172, 8.703], [9.33, 6.547, 8.133], [4.112, 4.969, 6.722], [6.964, 10.323, 3.058], [5.075, 7.427, 7.139]], "Hf": [[4.628, 2.62, 9.277], [1.429, 5.031, 4.292], [9.18, 0.745, 5.948], [2.335, 7.444, 8.75], [4.015, 0.016, 2.389], [6.175, 2.217, 5.891], [1.61, 2.77, 7.362], [9.042, 3.633, 7.722], [1.23, 9.467, 0.884], [5.183, 5.467, 4.019], [1.878, 1.761, 4.17], [3.026, 9.888, 5.861], [7.947, 6.801, 5.393], [0.48, 7.869, 6.024], [6.142, 9.674, 5.585], [1.274, 2.578, 0.621], [0.345, 6.096, 1.29], [8.779, 8.816, 0.348]], "O": [[10.173, 8.747, 2.01], [8.619, 7.884, 9.149], [7.148, 0.807, 4.648], [5.478, 5.834, 8.011], [2.072, 3.431, 2.662], [9.092, 7.873, 6.759], [5.99, 0.813, 1.893], [8.679, 5.186, 9.32], [2.412, 9.38, 9.78], [3.439, 2.714, 0.6], [8.741, 0.203, 2.792], [0.874, 4.507, 0.351], [10.211, 9.746, 5.067], [7.131, 9.36, 1.38], [8.176, 2.665, 6.132], [6.122, 1.446, 10.116], [7.887, 4.537, 1.277], [1.057, 7.501, 0.093], [10.179, 10.217, 10.319], [4.764, 4.305, 2.416], [7.624, 8.867, 4.247], [4.822, 0.658, 5.977], [6.174, 2.447, 7.89], [3.347, 5.228, 4.942], [10.32, 1.864, 7.124], [6.489, 6.448, 10.418], [10.144, 2.092, 1.508], [3.336, 6.534, 7.204], [4.743, 9.926, 0.278], [7.353, 0.205, 7.087], [8.28, 2.884, 3.186], [3.479, 3.595, 7.781], [8.542, 5.455, 6.826], [6.73, 8.303, 7.068], [10.379, 1.643, 4.136], [4.396, 8.621, 8.477], [10.028, 4.913, 2.926], [8.728, 1.996, 9.047], [2.808, 8.798, 2.085], [5.296, 3.955, 5.61], [0.505, 6.953, 8.061], [2.119, 1.16, 6.133], [1.106, 1.825, 9.306], [9.585, 10.181, 7.728], [3.709, 6.436, 9.945], [1.864, 8.926, 7.156], [8.929, 6.766, 0.869], [4.319, 7.057, 3.243], [7.454, 5.359, 3.796], [0.641, 5.939, 5.704], [1.795, 6.42, 2.709], [1.987, 0.702, 1.534], [9.62, 7.34, 4.297], [3.844, 0.773, 8.734], [5.911, 6.549, 5.556], [5.296, 9.735, 3.628], [2.133, 8.132, 4.626], [1.53, 3.366, 5.377], [2.676, 10.498, 3.987], [3.896, 1.932, 3.193], [4.501, 8.601, 5.901], [7.385, 10.084, 9.646], [5.311, 4.255, 10.051], [0.34, 4.191, 7.851]], "Si": [[7.899, 5.68, 0.131], [5.163, 5.8, 9.642], [3.683, 3.196, 2.165], [2.828, 7.626, 3.234], [8.438, 4.466, 2.819], [3.908, 9.859, 9.374], [9.357, 1.713, 2.849], [6.306, 0.019, 0.439]]}}, "run_times": ["melt and quench on the learned potential PET-MAD-S 1.6 (with VASP's single points, to correct its pressure), 6 runs (98 to 104 atoms): 7,144 to 7,843 s each on 4 vCPUs (AMD EPYC).", "r²SCAN+rVV10 relaxation in VASP, 6 runs (98 to 104 atoms): 262 to 444 s each on 16 vCPUs (AMD EPYC, Intel Xeon).", "r²SCAN response to a field in VASP, 4 runs (98 to 104 atoms): 862 to 2,212 s each on 16 vCPUs (AMD EPYC).", "r²SCAN+rVV10 force constants in VASP, 4 runs (98 to 104 atoms): 437 to 877 s each on 16 vCPUs (AMD EPYC).", "r²SCAN+rVV10 elastic constants in VASP, 6 runs (98 to 104 atoms): 716 to 1,465 s each on 16 vCPUs (AMD EPYC, Intel Xeon).", "HSE06 levels in VASP, 4 runs (98 to 104 atoms): 113 to 234 s each on 16 vCPUs (AMD EPYC, Intel Xeon).", "r²SCAN optical spectrum in VASP, 4 runs (98 to 104 atoms): 467 to 916 s each on 16 vCPUs (AMD EPYC)."]}